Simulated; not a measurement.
{"property": "migration barrier, by several methods", "host": "ZnO", "host_structure": "wurtzite", "defect": "interstitial B", "charge": 3, "unpaired_electrons": 0, "definition": "The highest point of the lowest path that was found on which the guest can travel without end in at least one direction, counted from the defect's lowest form (a form is a relaxed local minimum), at a fixed charge and spin. As for diffusion in equilibrium, the path needn't pass through that form, though a guest that starts there has to get out of it first. The guest may take a host atom's site while that atom stays beside it (within 3.3 Å for the lowest form, unless the path has a lower one, and about 4.7 Å on the way, or 0.3 Å more in the larger cell). It leaves out the energy to form the defect, and any trapping at others. That path is r²SCAN's, for travel within the (0 0 1) plane. A rough first look in r²SCAN tried the charges +3, +1 and −1, and set aside −1, for which it had no lowest form that held its carriers. This one was taken as the lowest of the rest over part of the gap. It needn't be the stable one at a given Fermi level.", "in_every_method": "The structures are r²SCAN's, in fixed supercells on the host's r²SCAN lattice, and the other methods' values are at those. A method shares the doubts of those that it builds on. There is no zero-point, thermal or spin–orbit term, and the two functionals have no added dispersion term. The values are for supercells with no spin polarisation, and a state with opposite moments on two parts of the defect can be lower. A charged cell has a uniform background, and no correction, which would nearly cancel in a barrier.", "check_against_measurements": "The only measured barriers of interstitials in oxides were of H, Li and He in TiO₂, SnO₂ and In₂O₃. The methods agreed far better with each other than with those. The search can miss a lower form or path, which no later method would mend, and a measured barrier can include trapping or be along a harder direction.", "methods": [{"method": "r²SCAN", "program": "dft", "how": "Plane-wave PAW DFT, on the host's r²SCAN lattice, with the supercell fixed and all atoms free. Forms were relaxed from many starts and joined by climbing-image elastic bands, in r²SCAN at 420 eV, in 96 sites with one mean-value k-point. The search then went on from its low forms and hops in 300 sites with one mean-value k-point. In all it took 127 relaxations and 102 bands in r²SCAN. r²SCAN's barrier is from single points on the deciding structures, at 520 eV with 2×2×2 k-points. Those runs were made earlier, and aren't among the times below.", "known_error": "It missed 5 measured barriers in oxides by 0.42 eV on average (at worst 1.16 too low).", "barrier_eV": 1.18}, {"method": "HSE06", "program": "dft", "how": "r²SCAN's value, plus the change from r²SCAN to HSE06 in self-consistent single points, in 96 sites at 520 eV with one mean-value k-point.", "known_error": "It missed 5 measured barriers in oxides by 0.44 eV on average (at worst 1.17 too low).", "barrier_eV": 1.22}, {"method": "RPA+ on r²SCAN's orbitals", "program": "dft", "how": "r²SCAN's value, plus the change from r²SCAN to exact exchange with random-phase correlation and a local short-range correction, evaluated once on r²SCAN's orbitals. That is for the whole cell of 96 sites at 500 eV, without the cores' correlation, at the one k-point (½, ½, 0).", "known_error": "It missed 5 measured barriers in oxides by 0.47 eV on average (at worst 1.16 too low). Another k-point moved its change by up to 0.24 eV in a test with a small gap, and by 0.03 or less in four others.", "barrier_eV": 1.21, "each_run_with_its_scf": ["33.7 minutes on 32 vCPUs, with 29 GiB", "32.3 minutes on 32 vCPUs, with 28 GiB"]}, {"method": "RPA+ on HSE06's orbitals", "program": "dft", "how": "HSE06's value, plus the change from HSE06 to exact exchange with random-phase correlation and a local short-range correction, evaluated once on HSE06's orbitals. That is for the whole cell of 96 sites at 500 eV, without the cores' correlation, at the one k-point (½, ½, 0).", "known_error": "It missed 5 measured barriers in oxides by 0.47 eV on average (at worst 1.16 too low). Other k-points moved its change by up to 0.05 eV in five hops in Si and Ge.", "barrier_eV": 1.22, "each_run_with_its_scf": ["41.2 minutes on 32 vCPUs, with 37 GiB", "43.3 minutes on 32 vCPUs, with 37 GiB"]}, {"method": "CCSD(T) embedded in RPA+", "program": "dft", "how": "The value in RPA+ on HSE06's orbitals, plus the change when coupled cluster with singles, doubles and perturbative triples replaces it for a region around the defect, in the same cell and at the same k-point. It keeps about 8 to 11 virtual natural orbitals for each occupied one, with an MP2 correction for more. The rest of the crystal stays in RPA+.", "known_error": "It missed 5 measured barriers in oxides by 0.46 eV on average (at worst 1.13 too low). A larger region or more virtual orbitals moved it by up to 0.03 eV in five simple closed-shell hops.", "why_null": "It wasn't run, since a region of whole shells, with all the nearest neighbours of the atoms that change, would have over about 48 occupied orbitals, the limit that was set for these machines' memory.", "barrier_eV": null}], "structures": {"about": "r²SCAN's places in the smaller cell, in Å, of the atoms near the change, at the minimum and then at the saddle, where like atoms are paired by nearness. The saddle needn't lie beside the minimum, so the arrows needn't show a single hop, and an atom's periodic image may be nearer to the guest than the place that is shown.", "unit_cell_ang": [[3.235, 0.0, 0.0], [-1.618, 2.802, 0.0], [0.0, 0.0, 5.211]], "supercell_ang": [[0.0, 0.0, 10.422], [0.0, 11.207, 0.0], [-9.705, -5.603, 0.0]], "atoms": ["B 0.00 0.00 0.00 → 0.49 -0.28 -0.19", "O 1.63 -0.94 -2.52 → 1.38 -0.80 -1.94", "O -1.20 0.69 0.05 → -0.76 0.44 -0.25", "O 1.20 0.70 0.05 → 1.54 0.55 0.28", "O 0.00 -1.39 0.05 → 0.29 -1.61 0.29", "Zn 1.92 -1.11 0.93 → 2.10 -1.21 1.26", "O 3.34 -1.92 0.04 → 3.42 -1.97 0.18", "O 1.64 -0.94 2.78 → 1.68 -0.97 3.09", "Zn 0.00 -1.88 -2.06 → -0.10 -1.93 -2.32", "Zn 1.63 0.94 -2.06 → 1.63 1.05 -2.29", "Zn 3.25 -1.88 -1.94 → 3.13 -1.81 -1.78", "Zn 1.63 -0.94 -4.52 → 1.62 -0.93 -4.82", "Zn -1.63 0.95 -2.06 → -1.58 0.91 -2.05", "Zn -1.93 -1.10 0.93 → -1.68 -1.06 0.81", "Zn -0.01 2.22 0.92 → 0.08 1.99 0.81", "Zn 0.00 -3.93 0.79 → 0.06 -3.73 0.72", "Zn 3.41 1.98 0.79 → 3.27 1.82 0.73", "Zn -3.43 1.99 0.79 → -3.54 2.05 0.84", "Zn 3.30 -1.90 3.40 → 3.42 -1.98 3.51", "O 0.00 1.89 -2.52 → -0.03 1.95 -2.60", "O -1.63 -0.94 -2.52 → -1.71 -0.95 -2.60", "Zn 3.27 -3.78 0.72 → 3.27 -3.86 0.74", "Zn 4.91 -0.94 0.72 → 4.98 -0.90 0.75", "Zn 1.62 0.94 3.39 → 1.62 1.00 3.40", "Zn 0.00 -1.87 3.39 → -0.05 -1.90 3.40", "O 4.86 -0.94 2.68 → 4.88 -0.95 2.72", "O 3.25 -3.73 2.68 → 3.27 -3.75 2.72", "O 0.00 -1.86 -5.08 → -0.03 -1.88 -5.01", "O -1.64 -0.94 2.78 → -1.63 -0.94 2.73", "O 3.25 -1.87 -5.09 → 3.26 -1.88 -4.97", "O 0.00 1.90 2.78 → 0.00 1.88 2.72", "O 1.62 0.95 -5.08 → 1.62 0.98 -5.01", "O 0.00 -3.70 2.69 → 0.02 -3.71 2.68", "O 3.21 1.86 2.68 → 3.22 1.84 2.68", "O 4.86 -0.93 -2.52 → 4.78 -0.95 -2.44", "O 3.24 -3.74 -2.52 → 3.21 -3.67 -2.44", "O 3.24 1.88 -2.50 → 3.28 1.90 -2.53", "O 0.00 -3.74 -2.49 → -0.01 -3.79 -2.53"]}, "run_times": ["r²SCAN single point, in the DFT code, 2 runs (97 atoms): 10 to 11 s each on 16 vCPUs (AMD EPYC).", "HSE06 single point, in the DFT code, 2 runs (97 atoms): 73 to 74 s each on 16 vCPUs (AMD EPYC).", "RPA+ single point on r²SCAN's orbitals, in the DFT code, 2 runs (97 atoms): 1,938 to 2,025 s each on 32 vCPUs (AMD EPYC).", "RPA+ single point on HSE06's orbitals, in the DFT code, 2 runs (97 atoms): 2,474 to 2,598 s each on 32 vCPUs (AMD EPYC)."]}